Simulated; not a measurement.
{"formula": "LaAuSb", "space_group": "P6_3/mmc", "property": "optical response and colour of a metal", "method": {"name": "r²SCAN+rVV10", "program": "dft", "known_error": "In our tests on 21 metals, its reflectance near 633 nm missed the measured one by 4 percentage points in the median, but by 19 to 28 in copper, TiN and AuAl₂, and in an earlier test by 38 in VN."}, "notes": ["The spectrum is that of independent particles, without local fields or spin–orbit coupling. The free electrons' damping isn't calculated, but taken as 0.1 eV. The transitions between bands are smeared by 0.1 eV, and their lifetimes, which would smooth peaks and dips, are left out.", "A reflectance is a flat surface's at normal incidence, and the colour is that of its mirror reflection in daylight. They and ε are means over polarisations. The film is free-standing and has that mean ε, and the sunlight is AM1.5G. The sphere is far smaller than the wavelength, and a value for a range is a mean over photon energy.", "r²SCAN+rVV10 puts the filled d bands of Au too high, so any transitions from them begin too low, in a true metal by some tenths of an eV. r²SCAN+rVV10 misplaces the f levels of La, so the transitions from or to them are unreliable."], "caution": "Some of these results are doubtful; see the notes after them.", "values": {"unscreened_plasma_energy_of_free_electrons_eV": null, "polarisation_of_plasmon_and_onset": "none, as they are those of the mean ε", "lowest_plasmon_eV": null, "interband_onset_eV": null, "reflectance_percent": {"450 nm": 46, "550 nm": 51, "633 nm": 50, "650 nm": 50}, "permittivity_at_633_nm": {"ε1": 9.1, "ε2": 21}, "interband_ε2": {"0.5 eV": 12, "0.75 eV": 10, "1 eV": 19, "1.25 eV": 21, "1.5 eV": 24, "2 eV": 21, "3 eV": 15, "5 eV": 8.5}, "colour_CIELAB": {"L*": 76, "a*": 0, "b*": 5, "C*": 5}, "sunlight_absorbed_by_an_opaque_piece_percent": 50, "daylight_through_a_10_nm_film_percent": 23, "width_of_hyperbolic_range_eV": 0.0, "absorption_of_a_small_sphere_in_water_um2_per_um3": {"400 to 700 nm": 13, "700 to 1350 nm": 3.3}, "mean_interband_ε2_from_800_to_2500_nm": 17}, "structure": {"cell": {"a": 4.662, "c": 16.991}, "sites": [["La", "2a", 0, 0, 0], ["La", "2b", 0, 0, 0.25], ["Au", "4f", "1/3", "2/3", 0.1611], ["Sb", "4f", "1/3", "2/3", 0.6115]], "relaxed_in": "r²SCAN+rVV10", "starting_structure": "a measured one from the Crystallography Open Database"}, "ground_state": {"method": "r²SCAN+rVV10", "program": "dft", "energy_above_hull_meV_per_atom": 4, "magnetic_order": "none"}, "notes_on_the_results": {"notes": ["In this method it is a semimetal, whose few free carriers depend on how the Fermi level is smeared. Their plasma energy comes out about 0.9 eV (0.9 across c and 0.7 along c), which is too rough to count as a value, and the plasmon gets none either.", "Up to 8 eV, the mean ε₂ of the transitions between bands has a local peak of 24 at 1.6 eV. It is already over 1 at 0.3 eV, the lowest energy that is looked at, so no onset is given.", "At 633 nm, depending on the polarisation, it reflects 49% across c and 52% along c, a contrast of 3 points.", "The absorption of a small sphere of it in water has no strong, clear peak between 0.5 and 5 eV, but rises to 53 μm² per μm³ by 5 eV. The sphere's plasmon needs ε₁ near −3.5 and a small ε₂.", "From 3.00 eV to 4.23 eV, ε₁ is negative for one polarisation and positive for another, and that is the widest of several such stretches. But to count as hyperbolic it has to be larger in size than ε₂ in both, and no such range is 0.05 eV wide. Within that stretch it comes nearest at 3.68 eV, where ε is −2.1 + 12i across c and 1.9 + 11i along c."]}, "run_times": {"this_property": ["r²SCAN+rVV10 single point with independent-particle optics (12 atoms, 300 k-points, 136 empty bands): 71 min on 4 vCPUs (AMD EPYC)."]}}